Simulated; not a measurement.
{"property": "core-level binding energies and their shifts (XPS)", "surface": "bare Ta(110)", "species": "What this step leaves on the surface.", "step": "Dissociative adsorption, on bare Ta(110): NH₃ dissociates at a bond to H", "equation": "NH₃ → NH₂* + H*", "notation": "A star marks what is bound to the surface.", "molecules": ["NH₃, ammonia"], "structure_from": "r²SCAN+rVV10 in our DFT code relaxed it, after a search with a learned potential. In that functional the step's energy is -2.78 eV, where a negative one is downhill. That doesn't show that the step occurs, and the product may have lower forms.", "series": ["Core levels after a step on several surfaces: NH₃ dissociates at a bond to H, changing the surface", "Core levels after a step on bare Ta(110): HY dissociates at a bond to H, changing the molecule HY"], "slab": "The slab was cut from the bulk crystal, with 4 atomic layers. The lowest 2 are held at the bulk's places. Here its cell has 64 Ta, N and 3 H in all, on 1.23 nm², which makes 0.81 of the added species per nm².", "definition": "A binding energy is the energy that takes one electron out of that atom's core shell, with the other electrons relaxed and the nuclei held, as in the main line of an X-ray photoelectron spectrum (XPS). It counts from the Fermi level. For a shift from a gas, the clean face's work function is added. A shift is this line less the other, so that a positive one is a higher binding energy. Its initial-state part is the change in the depth of the shell's Kohn–Sham level without a hole, and its final-state part is the rest, which is negative where the hole is better screened. Satellites, multiplets and vibrations are left out.", "method": "Plane-wave PAW DFT in VASP 6.6.1, in r²SCAN, RPBE and PBEsol, all on that one structure, with a cutoff of 450 eV, real-space projectors, Gaussian smearing of 0.15 eV, a shifted 3×3 mesh, and the Coulomb kernel cut off across the vacuum. The PAW files are Ta_pv, N_GW and H. Each energy is the difference of two self-consistent total energies, with and without the hole (ΔSCF). The hole is spherical and has no spin, and the rest of the core is frozen. The runs have no spin. The electron goes to the Fermi level. Our own classical correction, for a charge and its mirror image with the calculated dipole, takes out the repulsion of the hole's periodic images. Charges are Bader's, from critic2, and count the hole's own. They're only a rough guide to a shift, since a hole makes its atom's basin swell, and the border between two atoms of one element moves easily. So a species' gain of Bader electrons overstates what the hole draws from the slab, most of all where its atom is bonded to the surface. A bond here is a distance within about 0.4 Å of the sum of two covalent radii.", "scale": "The calculation gives only differences, so each functional is made to match one measured line of each element, which no shift depends on: N 1s at 405.52 eV in NH3 gas (as given by Jana and Herbert, 2023); Ta 4f7/2 at 21.6 eV from the Fermi level in tantalum (as given by the X-Ray Data Booklet).", "known_errors": "Our lab check was on faces of metals, clean and with atoms or small molecules. r²SCAN missed 19 measured shifts of the substrate's own top atoms by 0.07 eV on average, or 20% of their mean size (RPBE by 0.06 eV and PBEsol by 0.06 eV), and by 0.1 at most, and had the right sign in 15 of the 15 of 0.2 eV or more. It missed 34 binding energies by 0.20 eV on average, or 0.05% (RPBE by 0.26 eV and PBEsol by 0.27 eV), and by 0.7 at most. In a change of those from one species or surface to another it missed by 0.29 eV, or 23% of the changes' mean size. That met our own marks. On the molecules by which we chose the PAW files, r²SCAN's shifts differed on average from those of all-electron PySCF, whose whole core relaxes, by 0.04 eV for N (1%; 8 molecules; 0.02 eV in the final-state part alone) and 0.19 eV for Ta (6%; 3 molecules; 0.07 eV in the final-state part alone). In tests on Al, Cu or Ru, a line moved by 0.02 eV on average and 0.07 at most with the holes twice as far apart, at the same coverage (6 holes, in PBEsol); by 0.01 eV on average and 0.02 at most with a finer k-mesh (6 holes, in PBEsol); by 0.04 eV on average and 0.14 at most with a cutoff of 600 eV and exact projectors (6 holes, in r²SCAN). At the top of a tall species the holes' distance moved one by 0.11 eV. No thicker slab of a metal was tested. No shift of a surface species from a free molecule was checked against measurements, and such a one also has the error of the face's vacuum level. The lines are for this coverage, and include the field of the species in the other cells. In three PBEsol tests outside metals, a quarter of the coverage moved a line by 0.14 to 0.37 eV, or 14 to 27% of the species' change to the vacuum level. A line also depends on its structure: bonds 0.02 Å shorter moved one molecule's Hf 4f by 0.22 eV.", "substrate": {"about": "Its own lines are of a hole in a supercell of 64 atoms of the bulk crystal, at the slab's calculated lattice. The scales' crystals have lattices of their own, so even a pure metal's line can differ a little from the one that sets its scale.", "binding_energy_eV": {"Ta 4f7/2": {"r²SCAN": 21.57, "RPBE": 21.57, "PBEsol": 21.57}}, "clean_face's_work_function_eV": {"r²SCAN": 4.89, "RPBE": 4.66, "PBEsol": 4.88}, "work_function_with_the_species_in_r²SCAN_eV": 4.49}, "lines": [{"line": "N 1s", "atom": "N1", "which_is": "N in NH2, bonded to 2 H, and to 3 Ta of the surface", "atoms_like_it_with_itself": 1, "bond_lengths_ang": {"H": [1.02, 1.04], "surface Ta": [2.2, 2.31, 2.45]}, "height_over_the_clean_face's_outermost_heavy_atom_ang": 1.5, "binding_energy_eV": {"r²SCAN": 398.56, "RPBE": 398.57, "PBEsol": 398.65}, "shifts": [{"from": "free NH3's N bonded to 3 H", "eV": {"r²SCAN": -2.07, "RPBE": -2.29, "PBEsol": -1.99}, "initial-state_part_in_r²SCAN_eV": 2.42, "final-state_part_in_r²SCAN_eV": -4.49}], "in_r²SCAN": {"bader_charge_without_and_with_the_hole_e": [-1.49, -1.41], "species'_gain_of_bader_electrons_with_the_hole": 0.54, "correction_for_the_hole's_images_already_included_eV": 0.0}}, {"line": "Ta 4f7/2", "atom": "Ta2", "which_is": "surface Ta bonded to H and 10 Ta, and to N of the species", "atoms_like_it_with_itself": 1, "bond_lengths_ang": {"H": [2.06], "Ta": "2.81 to 3.28", "species N": [2.31]}, "height_over_the_clean_face's_outermost_heavy_atom_ang": 0.0, "binding_energy_eV": {"r²SCAN": 22.15, "RPBE": 22.12, "PBEsol": 22.11}, "shifts": [{"from": "the substrate's own line", "eV": {"r²SCAN": 0.59, "RPBE": 0.55, "PBEsol": 0.55}, "initial-state_part_in_r²SCAN_eV": 0.67, "final-state_part_in_r²SCAN_eV": -0.08}], "in_r²SCAN": {"bader_charge_without_and_with_the_hole_e": [0.38, -0.32], "correction_for_the_hole's_images_already_included_eV": 0.0}}, {"line": "Ta 4f7/2", "atom": "Ta3", "which_is": "surface Ta bonded to H and 10 Ta", "atoms_like_it_with_itself": 2, "bond_lengths_ang": {"H": [2.01], "Ta": "2.76 to 3.32"}, "height_over_the_clean_face's_outermost_heavy_atom_ang": 0.0, "binding_energy_eV": {"r²SCAN": 21.94, "RPBE": 21.92, "PBEsol": 21.92}, "shifts": [{"from": "the substrate's own line", "eV": {"r²SCAN": 0.38, "RPBE": 0.35, "PBEsol": 0.36}, "initial-state_part_in_r²SCAN_eV": 0.46, "final-state_part_in_r²SCAN_eV": -0.08}], "in_r²SCAN": {"bader_charge_without_and_with_the_hole_e": [0.09, -0.62], "range_of_the_like_atoms'_initial-state_shifts_from_this_one_eV": [0.0, 0.08], "correction_for_the_hole's_images_already_included_eV": 0.0}}, {"line": "Ta 4f7/2", "atom": "Ta4", "which_is": "surface Ta bonded to 10 Ta, and to N of the species", "atoms_like_it_with_itself": 2, "bond_lengths_ang": {"Ta": "2.80 to 3.39", "species N": [2.45]}, "height_over_the_clean_face's_outermost_heavy_atom_ang": 0.0, "binding_energy_eV": {"r²SCAN": 22.08, "RPBE": 22.04, "PBEsol": 22.05}, "shifts": [{"from": "the substrate's own line", "eV": {"r²SCAN": 0.51, "RPBE": 0.48, "PBEsol": 0.48}, "initial-state_part_in_r²SCAN_eV": 0.63, "final-state_part_in_r²SCAN_eV": -0.12}], "in_r²SCAN": {"bader_charge_without_and_with_the_hole_e": [0.02, -0.65], "correction_for_the_hole's_images_already_included_eV": 0.0}}], "agreement_of_the_functionals": {"shifts_whose_sign_they_agree_on": 4, "shifts_whose_sign_they_disagree_on": 0, "their_mean_span": "0.10 eV, or 11% of the shifts' mean size"}, "clean_face's_top_atoms'_binding_energies_in_r²SCAN_eV": ["Ta bonded to 10 Ta, 0.0 Å deep: 21.91", "Ta bonded to 14 Ta, 2.2 Å deep: 21.58"], "structure": {"about": "In Å, with z along the outward normal. The atoms with lines are numbered, and the rest of the species and the slab's nearest atoms follow.", "cell_ang": [[11.41, 0.0, 0.0], [-3.803, 10.757, 0.0], [0.0, 0.0, 20.0]], "atoms": ["N1 0.00 0.00 0.00", "Ta2 1.55 -0.86 -1.49", "Ta3 2.53 -3.56 -1.54", "Ta4 0.64 1.83 -1.49", "H -0.35 0.89 0.41", "H 0.31 -0.51 0.83", "H 1.14 -2.59 -0.45", "Ta -1.39 -0.88 -1.46", "Ta 3.44 -2.21 -3.77", "Ta 1.54 -4.90 -3.77", "Ta -0.37 0.48 -3.73", "Ta 1.53 3.17 -3.79", "Ta 0.58 -2.21 -3.76", "Ta 3.45 1.80 -1.55", "Ta 2.49 0.48 -3.78", "Ta -0.36 4.46 -1.52", "Ta 5.37 -3.58 -1.52", "Ta 4.40 -0.89 -1.53", "Ta -0.35 -3.54 -1.52", "Ta -2.33 1.89 -1.57", "Ta 4.39 -4.91 -3.77", "Ta 2.47 4.50 -1.54", "Ta -1.32 3.17 -3.77", "Ta 0.56 -6.23 -1.53"]}, "run_times": ["the ground state of a slab in VASP, in PBEsol and then RPBE and then r²SCAN (68 atoms): 1,819 s on 16 vCPUs (AMD EPYC).", "a core hole of a slab in VASP, in PBEsol and then RPBE and then r²SCAN, 4 runs (68 atoms): 2,036 to 2,152 s each on 16 vCPUs (AMD EPYC, Intel Xeon)."]}